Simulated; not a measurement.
{"formula": "Am2Se2S", "space_group": "Cmcm", "property": "Bader charges", "method": {"name": "r²SCAN+rVV10, with Bader's analysis of the density", "program": "our DFT code", "known_error": "In our tests on over 100 crystals, our DFT code's and VASP's mean charges of an element differed by 0.01 e in the median, and by about 0.3 e at most, in perchlorates, where our DFT code's match a calculation with all the electrons."}, "notes": ["A Bader charge is not an oxidation state: in a salt it's usually smaller, and in an alloy it also counts how the atoms share the space.", "Our own script averages the atoms' charges, and gives any maximum of the density on a bond between two like atoms of a non-metal or metalloid to those atoms.", "Electrons between the atoms, as in an electride, count as an atom's unless the density has a maximum there.", "The values leave out spin–orbit coupling.", "The remaining notes are on the crystal's structure and ground state.", "Nearly all the compounds of Am from which the hull is built are copies of like elements' compounds, so a missing competing phase is likelier than usual.", "A partly filled 5f shell has several states in r²SCAN, and a calculation can end in one that is up to 0.1 eV per atom above the lowest, with another gap and another ranking of the magnetic orders. In our tests against measurement, r²SCAN bound trivalent americium too weakly, by about 0.8 eV for each Am atom, and tetravalent by 0.4. So it can make americium divalent where it really isn't.", "The ground state's moments on americium are the spins alone, without the orbital moments that spin–orbit coupling brings. In trivalent americium, the usual kind, the orbital moment cancels the spin, so americium may really have no moment.", "r²SCAN puts the filled 5f levels of americium too high and the empty ones too low, which can close a gap, and then makes its magnetic order unreliable.", "r²SCAN+rVV10 can give a metal moments that are too large, or that the real one lacks, and can choose the wrong order."], "caution": "The crystal's structure or ground state is in some doubt; see the notes after the results.", "values": {"mean_charges_e": {"Am": 1.65, "Se": -1.08, "S": -1.14}, "mean_basin_volumes_Å3": {"Am": 20.5, "Se": 30.2, "S": 26.7}}, "structure": {"cell": {"a": 4.068, "b": 13.208, "c": 9.539}, "sites": [["Am", "4a", 0, 0, 0], ["Am", "4c", 0, 0.2631, 0.25], ["Se", "8f", 0, 0.3534, 0.5676], ["S", "4c", 0, 0.9053, 0.25]], "relaxed_in": "r²SCAN+rVV10", "starting_structure": "a guess, made by putting other elements into another crystal's structure, with its cell estimated from like compounds, by learned potentials and a fit to DFT's volumes"}, "ground_state": {"method": "r²SCAN+rVV10", "program": "our DFT code", "energy_above_hull_meV_per_atom": 64, "magnetic_order": "ferromagnetic"}, "notes_on_the_results": {"notes": ["The remaining notes are on the crystal's structure and ground state.", "Spin–orbit coupling takes the ground state's density of states at the Fermi level from 0.86 to 1.21 per eV per atom. So large a change may come from a sharp peak, and is then unreliable."]}, "run_times": {"this_property": ["Our DFT code, r²SCAN+rVV10 single point with Bader charges (10 atoms, 400 k-points, spin-polarised): 78 s on 16 vCPUs (Intel Xeon)."]}}